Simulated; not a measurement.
{"formula": "La2MgPdO6", "space_group": "R-3", "property": "orbital make-up of the electronic states", "method": {"name": "r²SCAN, with Löwdin's projections of the states", "program": "our DFT code", "known_error": "In our tests on 61 crystals, our DFT code and VASP agreed within 0.05 eV on a centre and 1 point on a share nine times in ten, but another choice of orbitals often changes a share by 10 to 60% of itself, and typically moves a centre by 0.1 eV, or by 0.3 for an early metal's d and 0.7 for a metal's p."}, "notes": ["Our DFT code projects the states on free atoms' orbitals, made orthogonal by Löwdin's method, and our own script averages over energy, so counts and shares are approximate.", "A shell's centre is the mean energy of the middle 80% of its filled states, over all its element's atoms, and its marks are the means around their 10% and 90% points. Its count includes its share of the bonds, so a formally empty shell has one too.", "What a shell has below the lowest energy that is counted, as in the 2s bands of N, O and F, is left out, so its count can be short.", "Energies are from the valence-band top, and states are counted down to −12 eV. A shell may have gaps between its marks, so its centre is a mean and needn't be a level. Weight in a distant band can pull a mark far out, and the centre too.", "The shares of the highest filled and the lowest empty state are means over any states that are degenerate with them. Those within 0.3 eV can differ, since a flatter band nearby can outweigh that state.", "The rest of the states lies in shells that aren't named, such as most elements' outer s, or in no orbital, as between the atoms. Most metals' empty p shells aren't projected on, so their neighbours' counts and shares take in part of that weight.", "The d shell of La is wide enough to take in part of the neighbours' states, so its weight in the filled states can be too high.", "The f shell of La is empty in the free atom, so its count is mixed in from other states, and its weight in the filled states depends much on the projection.", "The remaining notes are on the crystal's structure and ground state.", "In our tests on compounds of Rh, Ir, Pd, Pt or Au with oxygen or a halogen, the gap in r²SCAN was typically 30 to 50% narrower than HSE06's, which may itself be too wide."], "structure": {"cell": {"a": 5.637, "c": 13.355}, "sites": [["La", "6c", 0, 0, 0.251], ["Mg", "3a", 0, 0, 0], ["Pd", "3b", 0, 0, 0.5], ["O", "18f", 0.0054, 0.4289, 0.2499]], "relaxed_in": "r²SCAN", "starting_structure": "a calculated one from the Open Quantum Materials Database"}, "values": {"filled_shells": {"La 5d": {"electrons_per_atom": 1.2, "centre_eV": -2.66, "lower_mark_eV": -4.9, "upper_mark_eV": -0.7}, "La 4f": {"electrons_per_atom": 0.2, "centre_eV": -1.85, "lower_mark_eV": -4.2, "upper_mark_eV": -0.5}, "Pd 4d": {"electrons_per_atom": 7.8, "centre_eV": -3.68, "lower_mark_eV": -5.5, "upper_mark_eV": -0.3}, "O 2p": {"electrons_per_atom": 4.9, "centre_eV": -2.3, "lower_mark_eV": -4.9, "upper_mark_eV": -0.6}}, "shares_within_0.3_eV_of_the_valence_band_top_percent": {"O 2p": 61, "Pd 4d": 31, "La 5d": 4, "La 4f": 1, "the rest": 3}, "shares_within_0.3_eV_of_the_conduction_band_bottom_percent": {"O 2p": 43, "Pd 4d": 43, "La 5d": 2, "La 4f": 2, "the rest": 11}, "shares_of_the_highest_filled_state_percent": {"O 2p": 61, "Pd 4d": 33, "La 5d": 3, "La 4f": 2, "the rest": 2}, "shares_of_the_lowest_empty_state_percent": {"Pd 4d": 43, "O 2p": 40, "La 4f": 2, "La 5d": 2, "the rest": 14}}, "ground_state": {"method": "r²SCAN", "program": "our DFT code", "energy_above_hull_meV_per_atom": 7, "magnetic_order": "none"}, "notes_on_the_results": {"notes": ["The remaining notes are on the crystal's structure and ground state.", "The crystal lies 7 meV per atom above another structure of this formula, one from Alexandria in space group P2_1/c."]}, "run_times": {"this_property": ["Our DFT code, r²SCAN single point with density of states (10 atoms, 6×6×6 k-mesh, 12×12×12 k-mesh for the density of states): 13 s on 16 vCPUs (AMD EPYC)."]}}